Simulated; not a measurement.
{"material": "amorphous Ca₀.₇Si₀.₃O₁.₃ on InP", "family": "amorphous insulators on silicon, germanium and other cubic channels", "design": {"channel": "InP", "host": "Ca", "guest": "Si", "share": 0.3, "nitrogen": 0}, "what": "one periodic stack of amorphous Ca₀.₇Si₀.₃O₁.₃ and InP(001), with two interfaces", "formula": "Ca47In48O99P40Si20", "method": "A stack is periodic, with two abrupt interfaces on InP(001), and has no native oxide, interlayer, hydrogen or fixed charge. Both of the channel's faces end in In. The insulator has just enough extra anions to take the electrons of the faces' cut bonds. The insulator was melted and quenched between the faces by the learned potential PET-MAD, with every mass set to 25 u, under restraints that keep the channel whole, its back bonds free of anions, the anions apart and the film unpolarised. Then r²SCAN relaxed it for up to about eight steps at one k-point, with the channel's inner planes held, and lined up the two sides by the potentials at their atoms. The insulator's edges are medians over 6 cells of the glass alone, which PET-MAD quenched and r²SCAN relaxed. They are from PBE0 with 1/ε∞ of exact exchange, in one snapshot of PET-MAD's zero-point and 300 K vibrations. The channel's edges are HSE06's at r²SCAN's lattice, with the valence edge raised as spin–orbit coupling raises r²SCAN's. The code is our DFT code, but for the channel's lattice and spin–orbit shift and the glass's ε∞, which are VASP's.", "check_against_measurements": {"summary": "This method failed its check, against internal photoemission from one group on 12 channels and photoemission from seven groups on silicon. Between channels, a change in the insulator's conduction edge over the channel's valence edge was 0.68 eV off (root mean square), where 0.5 was allowed and predicting no change gives 0.70. A change of insulator was 0.69 eV off for electrons, against 0.64, and 0.87 for holes, against 0.92. Without silica, both were about twice as far off as predicting no change. Against internal photoemission, the conduction edges of insulators other than silica lay 0.5 eV too low on silicon, on average, and 0.5 eV too high on germanium. Barriers for holes were 0.7 eV too high on average, and Al₂O₃'s and HfO₂'s on silicon 0.9 to 2.3 eV too high. Nine of the alloy channels weren't compared, SiGe among them. The channel's gap, which the barrier for electrons subtracts, is unchecked, as are the density, the permittivity and the bonds.", "properties": {}}, "caveats": ["The potential feels no long-range field, and it sets where the ions near the interface end up, and so the interface's dipole. Melting eight pairs again in r²SCAN moved their mean barriers by up to 0.7 eV, and the standard errors leave that out.", "A stack has a gap if r²SCAN gives it over 0.3 eV at its one k-point. The others are averaged in, and the mean is unsound if they are the majority.", "By our own rule, a cell is partly crystallised if its cations' strongest Bragg peak is over half a perfect crystal's. Glassy ones have 0.15 to 0.4 of it, and some lie between.", "The hybrid's gaps of these glasses can miss those of real films by about 2 eV either way. Silica's is 9.9 eV against a measured 8.9 (Afanas'ev and Stesmans, 2000)."], "this_stack": {"electron_barrier_ev": 2.827, "hole_barrier_ev": 2.184, "r2scan_gap_at_one_k_point_ev": 1.771}, "mean_of_all_stacks": {"electron_barrier_ev": 2.895, "hole_barrier_ev": 2.113, "percent_with_a_gap": 90.0}, "partly_crystallised": false, "strongest_bragg_peak_of_the_cations": 0.24, "mean_atom_of_the_channel_faces": {"bonds_to_insulator_anions": 2.188, "bonds_to_insulator_cations": 0.062, "bonds_along_the_face": 0.0, "share_with_under_four_bonds": 0.0}, "largest_force_left_ev_angstrom": 0.063, "quench_ps": 13.8, "structure_from_learned_potential": {"lattice_angstrom": [[11.81, 0.0, 0.0], [0.0, 11.81, 0.0], [0.0, 0.0, 36.303]], "sites_fractional": [["In", 0.9879, 0.9986, 0.3946], ["In", 0.2164, 0.2129, 0.4075], ["In", 0.0597, 0.5461, 0.4063], ["In", 0.272, 0.7784, 0.4024], ["In", 0.4866, 0.9863, 0.405], ["In", 0.7554, 0.2947, 0.4195], ["In", 0.5544, 0.5039, 0.4058], ["In", 0.7522, 0.7451, 0.4101], ["P", 0.133, 0.3756, 0.3684], ["P", 0.3725, 0.126, 0.3661], ["P", 0.1281, 0.8758, 0.3613], ["P", 0.3912, 0.6223, 0.3704], ["P", 0.6424, 0.3681, 0.362], ["P", 0.8644, 0.1468, 0.367], ["P", 0.6285, 0.8719, 0.3679], ["P", 0.8892, 0.6288, 0.3696], ["In", 0.0004, 0.2548, 0.3261], ["In", 0.2533, 0.0046, 0.3235], ["In", 0.9998, 0.7495, 0.324], ["In", 0.2594, 0.503, 0.3272], ["In", 0.5002, 0.2494, 0.3253], ["In", 0.751, 0.0062, 0.3273], ["In", 0.5033, 0.7501, 0.326], ["In", 0.7612, 0.5067, 0.3254], ["P", 0.125, 0.125, 0.2846], ["P", 0.375, 0.375, 0.2846], ["P", 0.125, 0.625, 0.2846], ["P", 0.375, 0.875, 0.2846], ["P", 0.625, 0.125, 0.2846], ["P", 0.875, 0.375, 0.2846], ["P", 0.625, 0.625, 0.2846], ["P", 0.875, 0.875, 0.2846], ["In", 0.0, 0.0, 0.244], ["In", 0.25, 0.25, 0.244], ["In", 0.0, 0.5, 0.244], ["In", 0.25, 0.75, 0.244], ["In", 0.5, 0.0, 0.244], ["In", 0.75, 0.25, 0.244], ["In", 0.5, 0.5, 0.244], ["In", 0.75, 0.75, 0.244], ["P", 0.125, 0.375, 0.2033], ["P", 0.375, 0.125, 0.2033], ["P", 0.125, 0.875, 0.2033], ["P", 0.375, 0.625, 0.2033], ["P", 0.625, 0.375, 0.2033], ["P", 0.875, 0.125, 0.2033], ["P", 0.625, 0.875, 0.2033], ["P", 0.875, 0.625, 0.2033], ["In", 0.0, 0.25, 0.1627], ["In", 0.25, 0.0, 0.1627], ["In", 0.0, 0.75, 0.1627], ["In", 0.25, 0.5, 0.1627], ["In", 0.5, 0.25, 0.1627], ["In", 0.75, 0.0, 0.1627], ["In", 0.5, 0.75, 0.1627], ["In", 0.75, 0.5, 0.1627], ["P", 0.125, 0.125, 0.122], ["P", 0.375, 0.375, 0.122], ["P", 0.125, 0.625, 0.122], ["P", 0.375, 0.875, 0.122], ["P", 0.625, 0.125, 0.122], ["P", 0.875, 0.375, 0.122], ["P", 0.625, 0.625, 0.122], ["P", 0.875, 0.875, 0.122], ["In", 0.997, 0.003, 0.078], ["In", 0.2472, 0.253, 0.084], ["In", 0.0002, 0.502, 0.0827], ["In", 0.2492, 0.75, 0.0791], ["In", 0.5015, 0.9998, 0.0823], ["In", 0.7513, 0.248, 0.0801], ["In", 0.4931, 0.5091, 0.0785], ["In", 0.7529, 0.7469, 0.0804], ["P", 0.1274, 0.3787, 0.0452], ["P", 0.3756, 0.1326, 0.0448], ["P", 0.1255, 0.8752, 0.0352], ["P", 0.3657, 0.6299, 0.0343], ["P", 0.6171, 0.3698, 0.0402], ["P", 0.8792, 0.1368, 0.0352], ["P", 0.6214, 0.8728, 0.0412], ["P", 0.8887, 0.629, 0.04], ["In", 0.0215, 0.2724, 0.9953], ["In", 0.2485, 0.0232, 0.0026], ["In", 0.0258, 0.7284, 0.9929], ["In", 0.232, 0.4853, 0.9938], ["In", 0.4684, 0.2705, 1.0], ["In", 0.7429, 0.0012, 0.0028], ["In", 0.4743, 0.7833, 0.9976], ["In", 0.7577, 0.4932, 0.0074], ["O", 0.6752, 0.4864, 0.6139], ["O", 0.4067, 0.8622, 0.7562], ["O", 0.786, 0.1613, 0.4575], ["O", 0.4163, 0.9692, 0.5294], ["O", 0.6509, 0.6182, 0.4322], ["O", 0.3955, 0.3049, 0.7018], ["Ca", 0.97, 0.955, 0.7414], ["Ca", 0.8857, 0.9994, 0.8411], ["Ca", 0.1394, 0.1404, 0.7834], ["Ca", 0.721, 0.3736, 0.6697], ["O", 0.9276, 0.4837, 0.5107], ["O", 0.1525, 0.5532, 0.6145], ["O", 0.1732, 0.734, 0.5344], ["Ca", 0.0575, 0.5472, 0.5551], ["Ca", 0.5182, 0.4184, 0.9086], ["O", 0.3624, 0.5293, 0.7095], ["Ca", 0.7335, 0.5453, 0.8628], ["O", 0.4815, 0.6773, 0.7862], ["Si", 0.4647, 0.7993, 0.6239], ["Ca", 0.6812, 0.6383, 0.663], ["Ca", 0.2049, 0.2904, 0.5099], ["Si", 0.8213, 0.8899, 0.4688], ["Ca", 0.2119, 0.6169, 0.4867], ["O", 0.3271, 0.0485, 0.5944], ["Ca", 0.7061, 0.1218, 0.9051], ["O", 0.8539, 0.9144, 0.425], ["O", 0.6337, 0.5726, 0.9154], ["Ca", 0.2225, 0.3762, 0.6055], ["O", 0.4423, 0.8521, 0.8334], ["O", 0.0309, 0.1294, 0.8426], ["O", 0.9595, 0.4734, 0.7606], ["O", 0.1096, 0.9361, 0.6879], ["O", 0.3509, 0.095, 0.6774], ["Ca", 0.5084, 0.0853, 0.6395], ["O", 0.2088, 0.2662, 0.6588], ["Ca", 0.2762, 0.9746, 0.7287], ["Ca", 0.5757, 0.8109, 0.8815], ["O", 0.1264, 0.4858, 0.8729], ["O", 0.8095, 0.731, 0.6252], ["Si", 0.7612, 0.4908, 0.579], ["O", 0.6777, 0.1588, 0.6539], ["O", 0.6226, 0.0423, 0.9618], ["Ca", 0.4795, 0.266, 0.4677], ["O", 0.4399, 0.3978, 0.5105], ["Si", 0.4485, 0.4243, 0.7186], ["O", 0.5603, 0.4466, 0.8466], ["Ca", 0.3083, 0.6162, 0.6566], ["O", 0.1149, 0.3738, 0.9584], ["O", 0.4112, 0.6156, 0.5324], ["O", 0.7902, 0.8571, 0.5643], ["O", 0.1677, 0.0484, 0.8974], ["O", 0.619, 0.3853, 0.4476], ["Ca", 0.2503, 0.9575, 0.6408], ["Ca", 0.8058, 0.1859, 0.7586], ["Si", 0.106, 0.7969, 0.6926], ["O", 0.6163, 0.1629, 0.5068], ["O", 0.8783, 0.2063, 0.9255], ["O", 0.8529, 0.3726, 0.976], ["O", 0.4957, 0.9959, 0.9056], ["O", 0.8931, 0.4661, 0.5892], ["Ca", 0.0264, 0.1965, 0.6963], ["Ca", 0.6128, 0.5755, 0.7516], ["O", 0.3251, 0.7906, 0.6148], ["O", 0.6668, 0.6281, 0.9862], ["O", 0.8674, 0.9327, 0.9005], ["O", 0.9592, 0.7087, 0.5735], ["O", 0.4757, 0.42, 0.7637], ["O", 0.0294, 0.7621, 0.7283], ["O", 0.7899, 0.7566, 0.4686], ["O", 0.5318, 0.1038, 0.5763], ["O", 0.0066, 0.2886, 0.491], ["Ca", 0.2568, 0.2595, 0.9379], ["Ca", 0.9556, 0.5823, 0.6371], ["O", 0.1545, 0.2672, 0.8802], ["O", 0.9526, 0.7456, 0.9397], ["Ca", 0.5532, 0.2899, 0.5509], ["O", 0.4947, 0.8984, 0.6528], ["O", 0.6786, 0.3051, 0.9277], ["O", 0.779, 0.5811, 0.7818], ["O", 0.2387, 0.7583, 0.6949], ["Si", 0.9727, 0.4129, 0.475], ["Si", 0.221, 0.3882, 0.8666], ["O", 0.8297, 0.2414, 0.6984], ["Si", 0.3729, 0.4829, 0.538], ["O", 0.2056, 0.6411, 0.7925], ["O", 0.1337, 0.1298, 0.9748], ["Ca", 0.0315, 0.5175, 0.9252], ["Ca", 0.7585, 0.7685, 0.7983], ["O", 0.7336, 0.044, 0.7167], ["Ca", 0.3556, 0.7954, 0.5477], ["O", 0.1327, 0.611, 0.9705], ["Ca", 0.6112, 0.8873, 0.7212], ["O", 0.7299, 0.7758, 0.9321], ["Si", 0.2918, 0.2153, 0.6909], ["O", 0.6981, 0.7196, 0.719], ["O", 0.046, 0.7471, 0.6556], ["Ca", 0.0942, 0.5007, 0.8083], ["Si", 0.8133, 0.3302, 0.9343], ["O", 0.2959, 0.218, 0.4578], ["O", 0.4937, 0.6719, 0.6395], ["O", 0.9773, 0.1385, 0.7519], ["O", 0.5724, 0.4551, 0.7002], ["Si", 0.8529, 0.8404, 0.934], ["O", 0.7043, 0.9647, 0.4821], ["O", 0.1474, 0.9568, 0.77], ["O", 0.892, 0.4468, 0.8286], ["Ca", 0.1523, 0.105, 0.5724], ["Ca", 0.3198, 0.6808, 0.7471], ["O", 0.8713, 0.414, 0.4441], ["O", 0.0991, 0.2904, 0.5671], ["O", 0.8326, 0.5281, 0.6785], ["Si", 0.6707, 0.0984, 0.4718], ["Si", 0.484, 0.8185, 0.7917], ["O", 0.7059, 0.7263, 0.8522], ["O", 0.4072, 0.4448, 0.5803], ["O", 0.3557, 0.9026, 0.4341], ["O", 0.9146, 0.8746, 0.796], ["Ca", 0.0346, 0.8755, 0.5366], ["Si", 0.8235, 0.7354, 0.5805], ["Ca", 0.9123, 0.2828, 0.8609], ["O", 0.7463, 0.6254, 0.5627], ["Si", 0.8483, 0.4603, 0.7864], ["O", 0.4324, 0.1604, 0.953], ["Ca", 0.9383, 0.9035, 0.6338], ["O", 0.8626, 0.422, 0.9049], ["O", 0.3686, 0.3857, 0.9728], ["O", 0.0908, 0.9363, 0.5976], ["O", 0.3332, 0.3903, 0.8918], ["O", 0.351, 0.1829, 0.537], ["O", 0.8924, 0.059, 0.6645], ["O", 0.5214, 0.7418, 0.9443], ["Si", 0.642, 0.6714, 0.9453], ["Ca", 0.0017, 0.052, 0.935], ["Ca", 0.7372, 0.5307, 0.4807], ["O", 0.7551, 0.3611, 0.7769], ["Ca", 0.9887, 0.1051, 0.4763], ["O", 0.1033, 0.0896, 0.4276], ["Si", 0.7793, 0.1208, 0.6815], ["O", 0.2353, 0.4736, 0.5304], ["Ca", 0.5406, 0.5999, 0.5827], ["Ca", 0.8836, 0.626, 0.727], ["O", 0.2143, 0.178, 0.7261], ["Si", 0.1531, 0.1359, 0.8635], ["Ca", 0.1413, 0.7437, 0.5991], ["Ca", 0.347, 0.9832, 0.8655], ["O", 0.7178, 0.4051, 0.5468], ["Si", 0.4889, 0.033, 0.9491], ["Ca", 0.3973, 0.5167, 0.8161], ["O", 0.7677, 0.1559, 0.8455], ["O", 0.8671, 0.9247, 0.9703], ["O", 0.1648, 0.67, 0.4302], ["O", 0.5237, 0.8064, 0.5829], ["Si", 0.406, 0.0758, 0.5586], ["O", 0.9213, 0.9359, 0.4938], ["O", 0.6085, 0.8709, 0.783], ["O", 0.2472, 0.3885, 0.8227], ["O", 0.0861, 0.4756, 0.4596], ["Ca", 0.0924, 0.7944, 0.7909], ["Ca", 0.6267, 0.9459, 0.547], ["O", 0.4052, 0.9468, 0.9742], ["Ca", 0.9199, 0.3198, 0.5481], ["O", 0.2564, 0.1172, 0.8351], ["Ca", 0.5959, 0.3215, 0.8073], ["Ca", 0.2838, 0.0328, 0.4802], ["O", 0.5694, 0.1005, 0.4406], ["O", 0.1289, 0.0482, 0.5156]]}, "structure_after_r2scan": {"lattice_angstrom": [[11.81, 0.0, 0.0], [0.0, 11.81, 0.0], [0.0, 0.0, 36.303]], "sites_fractional": [["In", 0.9924, 0.0008, 0.3942], ["In", 0.2122, 0.2119, 0.408], ["In", 0.0526, 0.5439, 0.4076], ["In", 0.2686, 0.7712, 0.403], ["In", 0.4799, 0.9844, 0.4048], ["In", 0.7404, 0.2858, 0.4185], ["In", 0.5488, 0.5025, 0.4063], ["In", 0.7413, 0.7342, 0.4134], ["P", 0.1291, 0.3759, 0.3692], ["P", 0.3685, 0.1257, 0.3658], ["P", 0.1267, 0.8715, 0.3616], ["P", 0.39, 0.6197, 0.3705], ["P", 0.6387, 0.3689, 0.3615], ["P", 0.8625, 0.1452, 0.3675], ["P", 0.6295, 0.8706, 0.3701], ["P", 0.8844, 0.6293, 0.371], ["In", 0.9987, 0.2537, 0.3263], ["In", 0.2509, 0.0022, 0.3236], ["In", 0.9967, 0.7471, 0.3243], ["In", 0.2569, 0.5005, 0.3274], ["In", 0.498, 0.2481, 0.3253], ["In", 0.751, 0.0047, 0.3276], ["In", 0.5041, 0.7499, 0.3267], ["In", 0.7608, 0.5062, 0.3257], ["P", 0.125, 0.125, 0.2846], ["P", 0.375, 0.375, 0.2846], ["P", 0.125, 0.625, 0.2846], ["P", 0.375, 0.875, 0.2846], ["P", 0.625, 0.125, 0.2846], ["P", 0.875, 0.375, 0.2846], ["P", 0.625, 0.625, 0.2846], ["P", 0.875, 0.875, 0.2846], ["In", 0.0, 0.0, 0.244], ["In", 0.25, 0.25, 0.244], ["In", 0.0, 0.5, 0.244], ["In", 0.25, 0.75, 0.244], ["In", 0.5, 0.0, 0.244], ["In", 0.75, 0.25, 0.244], ["In", 0.5, 0.5, 0.244], ["In", 0.75, 0.75, 0.244], ["P", 0.125, 0.375, 0.2033], ["P", 0.375, 0.125, 0.2033], ["P", 0.125, 0.875, 0.2033], ["P", 0.375, 0.625, 0.2033], ["P", 0.625, 0.375, 0.2033], ["P", 0.875, 0.125, 0.2033], ["P", 0.625, 0.875, 0.2033], ["P", 0.875, 0.625, 0.2033], ["In", 0.0, 0.25, 0.1627], ["In", 0.25, 0.0, 0.1627], ["In", 0.0, 0.75, 0.1627], ["In", 0.25, 0.5, 0.1627], ["In", 0.5, 0.25, 0.1627], ["In", 0.75, 0.0, 0.1627], ["In", 0.5, 0.75, 0.1627], ["In", 0.75, 0.5, 0.1627], ["P", 0.125, 0.125, 0.122], ["P", 0.375, 0.375, 0.122], ["P", 0.125, 0.625, 0.122], ["P", 0.375, 0.875, 0.122], ["P", 0.625, 0.125, 0.122], ["P", 0.875, 0.375, 0.122], ["P", 0.625, 0.625, 0.122], ["P", 0.875, 0.875, 0.122], ["In", 0.9952, 0.0027, 0.0781], ["In", 0.2463, 0.254, 0.0839], ["In", 0.0008, 0.5012, 0.0825], ["In", 0.2479, 0.7494, 0.0792], ["In", 0.4994, 0.0014, 0.0827], ["In", 0.7504, 0.2483, 0.0802], ["In", 0.4914, 0.5086, 0.0789], ["In", 0.7521, 0.7473, 0.0808], ["P", 0.1231, 0.374, 0.0442], ["P", 0.3732, 0.1323, 0.0446], ["P", 0.1212, 0.8723, 0.0354], ["P", 0.3603, 0.6248, 0.0345], ["P", 0.6122, 0.367, 0.0406], ["P", 0.8748, 0.1338, 0.0351], ["P", 0.6142, 0.8682, 0.0427], ["P", 0.8872, 0.6294, 0.0402], ["In", 0.0141, 0.2667, 0.994], ["In", 0.244, 0.0207, 0.0035], ["In", 0.0232, 0.7248, 0.9925], ["In", 0.2275, 0.4804, 0.9928], ["In", 0.4674, 0.2655, 0.9988], ["In", 0.7338, 0.9965, 0.0049], ["In", 0.4666, 0.7807, 0.9993], ["In", 0.7521, 0.4943, 0.0098], ["O", 0.6447, 0.4593, 0.6124], ["O", 0.373, 0.8243, 0.7587], ["O", 0.7642, 0.1672, 0.4609], ["O", 0.3961, 0.9553, 0.5273], ["O", 0.6444, 0.61, 0.4367], ["O", 0.3651, 0.2807, 0.6982], ["Ca", 0.9323, 0.9344, 0.7422], ["Ca", 0.8694, 0.989, 0.8422], ["Ca", 0.1129, 0.1163, 0.7818], ["Ca", 0.6904, 0.3482, 0.6672], ["O", 0.9012, 0.4625, 0.5111], ["O", 0.1175, 0.5332, 0.6138], ["O", 0.1458, 0.7187, 0.5355], ["Ca", 0.0276, 0.5296, 0.5549], ["Ca", 0.4987, 0.4105, 0.9132], ["O", 0.3211, 0.5026, 0.701], ["Ca", 0.7147, 0.5355, 0.867], ["O", 0.4614, 0.6455, 0.7892], ["Si", 0.437, 0.7794, 0.6255], ["Ca", 0.6459, 0.6075, 0.665], ["Ca", 0.1849, 0.2757, 0.5107], ["Si", 0.808, 0.9081, 0.4718], ["Ca", 0.1967, 0.6054, 0.489], ["O", 0.3038, 0.0118, 0.5929], ["Ca", 0.7131, 0.1065, 0.9126], ["O", 0.875, 0.9552, 0.4354], ["O", 0.6174, 0.5627, 0.9195], ["Ca", 0.1902, 0.3551, 0.6069], ["O", 0.4215, 0.8235, 0.8352], ["O", 0.0162, 0.1176, 0.8433], ["O", 0.928, 0.4425, 0.7659], ["O", 0.076, 0.919, 0.6882], ["O", 0.3239, 0.0658, 0.6773], ["Ca", 0.4806, 0.0581, 0.6398], ["O", 0.177, 0.227, 0.6568], ["Ca", 0.2495, 0.9401, 0.7293], ["Ca", 0.558, 0.7987, 0.8827], ["O", 0.0817, 0.4363, 0.8691], ["O", 0.7761, 0.6964, 0.6257], ["Si", 0.7327, 0.4661, 0.5781], ["O", 0.6483, 0.1372, 0.6514], ["O", 0.6109, 0.0315, 0.963], ["Ca", 0.4619, 0.2656, 0.4678], ["O", 0.4142, 0.3849, 0.5136], ["Si", 0.4117, 0.4058, 0.7135], ["O", 0.5521, 0.4182, 0.8535], ["Ca", 0.2699, 0.603, 0.6545], ["O", 0.1091, 0.3684, 0.9575], ["O", 0.3785, 0.6023, 0.5343], ["O", 0.7526, 0.8332, 0.5681], ["O", 0.1473, 0.0166, 0.896], ["O", 0.6001, 0.3792, 0.447], ["Ca", 0.214, 0.9405, 0.6408], ["Ca", 0.7801, 0.1798, 0.7504], ["Si", 0.0712, 0.7794, 0.6932], ["O", 0.5855, 0.1568, 0.5069], ["O", 0.8815, 0.2051, 0.9316], ["O", 0.8483, 0.3724, 0.9795], ["O", 0.4779, 0.9812, 0.9067], ["O", 0.8643, 0.4426, 0.5889], ["Ca", 0.0066, 0.1512, 0.6921], ["Ca", 0.5878, 0.5343, 0.7531], ["O", 0.2959, 0.7734, 0.6174], ["O", 0.6568, 0.627, 0.9891], ["O", 0.8511, 0.9303, 0.9027], ["O", 0.9273, 0.6911, 0.5742], ["O", 0.4254, 0.419, 0.7582], ["O", 0.9877, 0.7453, 0.7274], ["O", 0.7916, 0.7736, 0.4667], ["O", 0.5064, 0.0838, 0.5767], ["O", 0.994, 0.2774, 0.4889], ["Ca", 0.2506, 0.2532, 0.9387], ["Ca", 0.924, 0.5597, 0.6378], ["O", 0.1573, 0.2355, 0.8819], ["O", 0.9478, 0.7467, 0.9399], ["Ca", 0.5229, 0.2723, 0.5534], ["O", 0.4745, 0.8728, 0.6555], ["O", 0.6743, 0.2941, 0.9328], ["O", 0.7544, 0.5614, 0.785], ["O", 0.2028, 0.7394, 0.6985], ["Si", 0.9541, 0.4017, 0.4745], ["Si", 0.1996, 0.3634, 0.8657], ["O", 0.8107, 0.2163, 0.6919], ["Si", 0.343, 0.469, 0.5404], ["O", 0.1656, 0.6207, 0.7891], ["O", 0.1304, 0.125, 0.9744], ["Ca", 0.024, 0.5082, 0.9254], ["Ca", 0.7298, 0.7494, 0.7989], ["O", 0.7108, 0.0234, 0.7139], ["Ca", 0.3265, 0.7879, 0.55], ["O", 0.1271, 0.606, 0.9694], ["Ca", 0.5856, 0.8602, 0.7206], ["O", 0.7229, 0.7647, 0.9336], ["Si", 0.2643, 0.1864, 0.6897], ["O", 0.6698, 0.6892, 0.7206], ["O", 0.0175, 0.7284, 0.6551], ["Ca", 0.0827, 0.4687, 0.8025], ["Si", 0.8073, 0.3259, 0.9385], ["O", 0.2828, 0.2136, 0.4594], ["O", 0.4642, 0.6504, 0.6396], ["O", 0.9491, 0.1185, 0.7503], ["O", 0.5394, 0.4337, 0.697], ["Si", 0.8421, 0.8353, 0.9356], ["O", 0.6774, 0.9647, 0.4786], ["O", 0.1147, 0.935, 0.7689], ["O", 0.825, 0.3994, 0.8315], ["Ca", 0.1322, 0.0843, 0.5704], ["Ca", 0.297, 0.641, 0.7478], ["O", 0.854, 0.4035, 0.4435], ["O", 0.0721, 0.2675, 0.5668], ["O", 0.8019, 0.5011, 0.6797], ["Si", 0.6479, 0.1007, 0.4718], ["Si", 0.4575, 0.7866, 0.7929], ["O", 0.6883, 0.7137, 0.8544], ["O", 0.3741, 0.4316, 0.5828], ["O", 0.3504, 0.8982, 0.4331], ["O", 0.8839, 0.8598, 0.7975], ["Ca", 0.0107, 0.8616, 0.5353], ["Si", 0.7902, 0.7098, 0.5813], ["Ca", 0.9254, 0.2806, 0.868], ["O", 0.7172, 0.6007, 0.5616], ["Si", 0.8104, 0.4348, 0.7883], ["O", 0.425, 0.1539, 0.9527], ["Ca", 0.9035, 0.8758, 0.6295], ["O", 0.8537, 0.4181, 0.9088], ["O", 0.3675, 0.3819, 0.9712], ["O", 0.0625, 0.9173, 0.596], ["O", 0.3067, 0.3937, 0.8915], ["O", 0.321, 0.1664, 0.5416], ["O", 0.8604, 0.0301, 0.6589], ["O", 0.5127, 0.7391, 0.9462], ["Si", 0.631, 0.6658, 0.9477], ["Ca", 0.9989, 0.0381, 0.9371], ["Ca", 0.7133, 0.4946, 0.4843], ["O", 0.7137, 0.346, 0.7728], ["Ca", 0.9725, 0.0927, 0.4749], ["O", 0.1059, 0.0853, 0.4286], ["Si", 0.7528, 0.0955, 0.6771], ["O", 0.2067, 0.4577, 0.5315], ["Ca", 0.5122, 0.583, 0.5834], ["Ca", 0.8516, 0.6005, 0.7282], ["O", 0.188, 0.1523, 0.7253], ["Si", 0.1401, 0.108, 0.8629], ["Ca", 0.1104, 0.7254, 0.5986], ["Ca", 0.3278, 0.9541, 0.8665], ["O", 0.692, 0.3819, 0.5452], ["Si", 0.4776, 0.0243, 0.9493], ["Ca", 0.3985, 0.4668, 0.8182], ["O", 0.7613, 0.1467, 0.8548], ["O", 0.8555, 0.9189, 0.972], ["O", 0.1641, 0.6619, 0.4313], ["O", 0.4926, 0.7907, 0.5842], ["Si", 0.3818, 0.055, 0.5586], ["O", 0.8769, 0.9547, 0.5066], ["O", 0.5777, 0.8466, 0.7823], ["O", 0.2314, 0.3625, 0.8224], ["O", 0.0634, 0.4753, 0.461], ["Ca", 0.0601, 0.7744, 0.7899], ["Ca", 0.6011, 0.9286, 0.5463], ["O", 0.3957, 0.9422, 0.9763], ["Ca", 0.8955, 0.2964, 0.5466], ["O", 0.2379, 0.0832, 0.8333], ["Ca", 0.6567, 0.2843, 0.8307], ["Ca", 0.2652, 0.0224, 0.4769], ["O", 0.5553, 0.1089, 0.4381], ["O", 0.1123, 0.0245, 0.5133]]}, "definitions": "The barrier for holes is the channel's valence edge less the insulator's, and that for electrons is the insulator's conduction edge less the channel's. By our own rule, the glass's valence edge passes over one filled level for every 20 anions, which in oxides usually puts it 0.2 to 0.7 eV under the highest, and with nitrogen can put it further. Its conduction edge passes over up to as many empty levels that are spread over fewer than ten atoms.", "run_times": ["r²SCAN and HSE06 on the channel's crystal in our DFT code (8 atoms): 28 s on 16 vCPUs (AMD EPYC).", "melt, quench and vibrations of the glass with PET-MAD, 6 runs (115 atoms): 1,193 to 2,113 s each on 4 vCPUs (Intel Xeon).", "r²SCAN relaxation of the glass in our DFT code, 6 runs (115 atoms): 186 to 749 s each on 16 vCPUs (AMD EPYC).", "levels of the glass in our DFT code, once with HSE06 and twice with dielectric-dependent PBE0, 6 runs (115 atoms): 310 to 515 s each on 16 vCPUs (AMD EPYC).", "melt and quench of the insulator on the channel with PET-MAD, 10 runs (254 atoms): 796 to 2,909 s each on 16 vCPUs (AMD EPYC, Intel Xeon).", "r²SCAN relaxation of the stack in our DFT code, 10 runs (254 atoms): 269 to 542 s each on 16 vCPUs (AMD EPYC, Intel Xeon)."]}